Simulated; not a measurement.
{"formula": "CuAu6Al2", "space_group": "Fmmm", "property": "relaxed structure and formation energy", "method": {"name": "r²SCAN", "program": "our DFT code", "known_error": "On alloys and other crystals with few anions or none in our tests, it missed measured formation enthalpies by 0.05 eV per atom and volumes by 1.5% on average. Its competing phases and elements may have used one too. Put on one zero, their energies agreed within 0.13 meV per atom in nine of ten, but about one magnetic run in fifty ended in another state."}, "notes": ["A learned potential took the relaxation's first steps, and DFT finished it. No distortion of lower symmetry was looked for, except any that an order of spins or orbitals brings, so the crystal may be unstable against one.", "The values with spin–orbit coupling rest on a further run, with no atom moved. All the others leave it out. In our tests on six compounds, our DFT code and VASP differed by 0.01 eV per atom on average in the coupling's effect on the formation energy.", "The hull is built from a list of measured and predicted phases of these elements, in the same method. Most of those were relaxed by a learned potential and then loosely by DFT, which in a few left the potential's cell as it was.", "In our tests the cohesive energies of 22 transition metals missed by 0.4 eV per atom on average, and a compound carries its elements' errors in proportion.", "The states at the Fermi level are averaged over about 0.1 eV.", "A label such as Au1 counts that element's sites, in the structure's order.", "The formation energy is relative to fcc Cu, fcc Au and fcc Al."], "structure": {"cell": {"a": 4.23, "b": 10.789, "c": 12.732}, "sites": [["Cu", "4a", 0, 0, 0], ["Au", "8h", 0, 0.3416, 0], ["Au", "16m", 0, 0.1488, 0.17], ["Al", "8i", 0, 0, 0.3433]], "relaxed_in": "r²SCAN", "before_relaxation": {"source": "a calculated one from the Alexandria database", "space_group": "Fmmm", "cell": {"a": 4.197, "b": 11.554, "c": 12.442}, "sites": [["Cu", "4a", 0, 0, 0], ["Au", "8h", 0, 0.3413, 0], ["Au", "16m", 0, 0.1481, 0.1697], ["Al", "8i", 0, 0, 0.3448]]}}, "values": {"formation_energy_eV_per_atom": -0.237, "energy_above_hull_meV_per_atom": 1, "cohesive_energy_eV_per_atom": 3.75, "band_gap_eV": 0.0, "states_at_fermi_level_per_eV_per_atom": 0.27, "unenhanced_sommerfeld_coefficient_mJ_per_K2_per_mol_of_atoms": 0.64, "density_g_per_cm3": 14.85, "volume_Å3_per_atom": 16.14, "magnetic_order": "none", "formation_energy_with_spin_orbit_eV_per_atom": -0.247, "band_gap_with_spin_orbit_eV": 0.0, "states_at_fermi_level_with_spin_orbit_per_eV_per_atom": 0.28, "dimensions_of_bonding": 3, "is_polar": false, "nearest_neighbours_Å": {"Au–Al": 2.63, "Cu–Au": 2.7}, "neighbours": {"Cu": "8 Au (4 at 2.70 and 4 at 2.72 Å) and 4 Al at 2.91 Å [distorted cuboctahedron]", "Au1": "2 Al at 2.63 Å, 2 Cu at 2.72 Å and 8 Au (2 at 2.90, 2 at 3.00 and 4 at 3.03 Å)", "Au2": "3 Al (2 at 2.66 and 1 at 2.73 Å), 1 Cu at 2.70 Å and 8 Au at 2.94 to 3.04 Å", "Al": "8 Au (2 at 2.63, 4 at 2.66 and 2 at 2.73 Å) and 2 Cu at 2.91 Å"}, "shortest_distances_of_other_pairs_Å": {"Al–Al": 3.18}, "lowest_mixture_of_other_formulas": [{"formula": "Au8Al3", "space_group": "R-3c", "share_of_atoms": 0.407, "formation_energy_eV_per_atom": -0.274, "structure_is_from": "the Materials Project"}, {"formula": "Cu2Au6Al", "space_group": "Fmmm", "share_of_atoms": 0.333, "formation_energy_eV_per_atom": -0.151, "structure_is_by_analogy": true}, {"formula": "CuAu4Al2", "space_group": "R-3m", "share_of_atoms": 0.259, "formation_energy_eV_per_atom": -0.293, "structure_is_from": "Alexandria"}], "energy_above_that_mixture_meV_per_atom": 1}, "notes_on_the_results": {"notes": ["Another structure of this formula, one from Alexandria in space group Fmmm too, with much the same sites, lies 6 meV per atom above the crystal.", "No lower state came from starting with parallel spins."]}, "run_times": {"relaxation_and_ground_state": ["The learned potential PET-MAD, first guess at the structure, which DFT may not use (9 atoms): 11 s on 4 vCPUs (Intel Xeon).", "Our DFT code, r²SCAN single point, 5 runs (9 atoms): from 13 s (81 k-points, spin-polarised) to 23 s (648 k-points) on 4 vCPUs (AMD EPYC), summing to 88 s.", "Our DFT code, r²SCAN relaxation, 2 runs (9 atoms): 15 s (324 k-points, 8 steps) and 16 s (648 k-points, 6 steps) on 16 vCPUs (AMD EPYC).", "Our DFT code, r²SCAN single point with band energies (9 atoms, 324 k-points, bands at 259 k-points): 15 s on 16 vCPUs (AMD EPYC).", "Our DFT code, r²SCAN single point with density of states (9 atoms, 192 k-points, 1,536-point k-mesh for the density of states): 10 s on 16 vCPUs (AMD EPYC).", "Our DFT code, r²SCAN+SOC single point with density of states (9 atoms, 192 k-points, 1,536-point k-mesh for the density of states): 35 s on 16 vCPUs (AMD EPYC).", "Together these used 31 vCPU-minutes."]}}